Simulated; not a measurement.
{"formula": "NbRhPt3", "space_group": "Cmcm", "property": "Bader charges", "method": {"name": "r²SCAN, with Bader's analysis of the density", "program": "our DFT code", "known_error": "In our tests on over 100 crystals, our DFT code's and VASP's mean charges of an element differed by 0.01 e in the median, and by about 0.3 e at most, in perchlorates, where our DFT code's match a calculation with all the electrons."}, "notes": ["Sites are numbered by element in the order of the structure's list, and are given only where an element's atoms differ by 0.05 e or more.", "A Bader charge is not an oxidation state: in a salt it's usually smaller, and in an alloy it also counts how the atoms share the space.", "Our own script averages the atoms' charges, and gives any maximum of the density on a bond between two like atoms of a non-metal or metalloid to those atoms.", "Electrons between the atoms, as in an electride, count as an atom's unless the density has a maximum there.", "The values leave out spin–orbit coupling."], "values": {"mean_charges_e": {"Nb": 1.68, "Rh": -0.23, "Pt": -0.48}, "charges_of_unlike_sites_e": {"Pt1": -0.37, "Pt2": -0.69, "Pt3": -0.38}, "mean_basin_volumes_Å3": {"Nb": 11.6, "Rh": 14.6, "Pt": 16.7}}, "structure": {"cell": {"a": 3.921, "b": 20.024, "c": 3.89}, "sites": [["Nb", "4c", 0, 0.1512, 0.25], ["Rh", "4c", 0, 0.3533, 0.25], ["Pt", "4c", 0, 0.551, 0.25], ["Pt", "4c", 0, 0.7498, 0.25], ["Pt", "4c", 0, 0.9452, 0.25]], "relaxed_in": "r²SCAN", "starting_structure": "a calculated one from the Open Quantum Materials Database"}, "ground_state": {"method": "r²SCAN", "program": "our DFT code", "energy_above_hull_meV_per_atom": 5, "magnetic_order": "none"}, "run_times": {"this_property": ["Our DFT code, r²SCAN single point with Bader charges (10 atoms, 640 k-points): 41 s on 4 vCPUs (AMD EPYC)."]}}